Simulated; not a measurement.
{"formula": "Mn2Ir", "space_group": "Cmcm", "property": "surface energy and work function", "of": {"face": "(0 0 1)", "termination": "Mn2Ir, with Mn2Ir at 1.90 Å beneath it as cut"}, "method": {"name": "r²SCAN on a slab", "program": "dft", "known_error": "In our r²SCAN tests on four faces of Fe and Ni, work functions were 0.25 to 1.0 eV too low, and Fe's mean surface energy matched measurement; other magnets' are untested."}, "notes": ["The slab was started in the crystal's magnetic order, and no other was tried at the face.", "The surface stress is rough: in our test on one face of a metal, it went from 0.8 to 1.9 N/m with the mesh and the thickness.", "The moments are sizes, for each element's outermost atoms, however deep those lie. Each is within a sphere whose radius is about 0.4 of its atom's shortest bond, so a change in that bond at the face changes the value by that alone.", "The cut breaks 27.5 Mn–Ir (2.67 to 2.72 Å), 22.9 Mn–Mn (2.63 to 2.73 Å) and 4.6 Ir–Ir (2.75 Å) bonds per nm², for the two new faces together.", "The slab is bare and stoichiometric. A learned potential (PET-OMat) chose its cut and starting positions, from which r²SCAN relaxed it. A reconstruction may have been missed, and no other thickness was tried.", "The values leave out spin–orbit coupling.", "The remaining notes are on the crystal's structure and ground state.", "r²SCAN can give a metal moments that are too large, or that the real one lacks, and can choose the wrong order.", "r²SCAN's large moments on Mn made several metals' volumes over 5% too large in our tests."], "caution": "The crystal's structure or ground state is in some doubt; see the notes after the results.", "values": {"surface_energy_J_per_m2": 2.21, "work_function_eV": 4.3, "tensile_surface_stress_averaged_over_directions_N_per_m": 0.5, "outer_atoms_move_out_from_slab_middle_A": {"Mn": 0.08, "Ir": -0.16}, "moment_within_spheres_of_topmost_atoms_μB": {"Mn": 4.04}, "their_moment_within_spheres_in_the_crystal_μB": {"Mn": 3.63}}, "structure": {"cell": {"a": 3.748, "b": 11.653, "c": 3.797}, "sites": [["Mn", "4c", 0, 0.0782, 0.25], ["Mn", "4c", 0, 0.7531, 0.25], ["Ir", "4c", 0, 0.4144, 0.25]], "relaxed_in": "r²SCAN", "starting_structure": "a calculated one from the Alexandria database", "slab": {"atoms": 18, "thickness_A": 11.4, "surface_cell": {"a": 3.75, "b": 6.12, "gamma": 107.8}}}, "ground_state": {"method": "r²SCAN", "program": "dft", "energy_above_hull_meV_per_atom": 12, "magnetic_order": "antiferromagnetic"}, "notes_on_the_results": {"notes": ["The remaining notes are on the crystal's structure and ground state.", "The crystal lies 12 meV per atom above another structure of this formula, one from our own calculations in space group Cmmm."]}, "run_times": {"this_property": ["The learned potential PET-OMat, first guess at the structure, which DFT may not use (6 atoms): 8 s on 4 vCPUs (AMD EPYC).", "The learned potential PET-OMat, screening and relaxations of candidate slabs, 3 runs (at most 96 atoms): from 17 s (1 face) to 2.7 min (13 faces) on 16 vCPUs, summing to 3.6 min.", "r²SCAN relaxation in a fixed cell, 3 runs (spin-polarised, cell with vacuum, 5 steps): from 41 s (12 atoms, 100 k-points) to 1.8 min (30 atoms, 35 k-points) on 16 vCPUs (AMD EPYC), summing to 3.5 min.", "r²SCAN single point, 6 runs (spin-polarised): from 31 s (12 atoms, 225 k-points, cell with vacuum) to 2.4 min (30 atoms, 88 k-points, cell with vacuum) on 16 vCPUs (AMD EPYC), summing to 6.3 min.", "Together these used 3.6 vCPU-hours.", "These runs were for 3 cuts of its faces together."]}}